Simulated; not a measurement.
{"formula": "Gd2SnS5", "space_group": "Pbam", "property": "refractive index and optical absorption", "method": {"name": "r²SCAN by independent particles, moved to HSE06's gap, without excitons, local fields, phonons or spin–orbit coupling", "program": "dft", "known_error": "We have no test on magnets, and in our tests on 54 other crystals with direct gaps over 1.2 eV, it missed the refractive index measured below the gap by 3% on average."}, "notes": ["In a magnet one shift for all transitions is crude, and those within an ion's own shell, which colour many such crystals, are missing. r²SCAN misplaces the f levels of Gd, so the transitions from or to them are unreliable.", "The remaining notes are on the crystal's structure and ground state.", "r²SCAN can choose the wrong magnetic order, or give one to a crystal that really has none."], "caution": "Some of these results are doubtful; see the notes after them.", "values": {"refractive_index_at_long_wavelengths": 2.92, "electronic_permittivity": 8.54, "refractive_index_at_589_nm": 3.27, "refractive_index_at_589_nm_by_polarisation": {"along a": 3.36, "along b": 3.3, "along c": 3.15}, "birefringence_at_long_wavelengths": 0.097, "birefringence_at_589_nm": 0.211, "abbe_number": null, "onset_of_direct_absorption_at_1_per_μm_eV": 1.24, "onset_above_band_gap_eV": 0.38, "onset_of_direct_absorption_at_10_per_μm_eV": 2.41, "direct_absorption_at_589_nm_per_μm": 3.5, "efficiency_of_an_ideal_solar_cell_0.5_μm_thick_by_direct_absorption_percent": 20.7}, "structure": {"cell": {"a": 7.794, "b": 11.368, "c": 3.836}, "sites": [["Gd", "4g", 0.0311, 0.327, 0], ["Sn", "2b", 0, 0, 0.5], ["S", "2d", 0, 0.5, 0.5], ["S", "4g", 0.1701, 0.0939, 0], ["S", "4h", 0.1737, 0.8058, 0.5]], "relaxed_in": "r²SCAN", "starting_structure": "a measured one from the Crystallography Open Database"}, "ground_state": {"method": "r²SCAN", "program": "dft", "energy_above_hull_meV_per_atom": 2, "magnetic_order": "antiferromagnetic"}, "notes_on_the_results": {"notes": ["Every transition is moved up by 0.46 eV, which makes the least direct gap 0.92 eV, as in HSE06. The band gap in HSE06 is 0.86 eV, and without phonons nothing is absorbed between the two.", "The transition across r²SCAN's least direct gap, at Γ, is weak: its Kane energy 2|p|²/m is 0.38 eV, as a mean over polarisations (1.1 along a, 0.00 along b and 0.00 along c). The first transition at that point whose mean Kane energy is 1 eV or more lies 0.76 eV higher.", "Direct absorption that is under 1 per μm, but can still matter in a thick piece, begins at the least direct gap of 0.92 eV.", "Some polarisation reaches 1 per μm at 0.95 eV, and at 1.44 eV all of them do, a spread of 0.50 eV. By axis, it is first reached at 0.95 eV along a, 1.22 eV along b and 1.44 eV along c. In between, the strongest absorption falls back to 1.4 per μm, at 1.38 eV.", "Up to 8 eV, the mean ε₂, smoothed, has a peak of 11 at 6.4 eV.", "Light of 589 nm lies above the direct gap, so the index there is the real part of a complex one, which we haven't tested and which can change fast with the wavelength. The mean index rises by 0.1443 from 656 to 486 nm, for an Abbe number of 15.8, which doesn't count, since the crystal absorbs at or near those wavelengths.", "Sunlight (AM1.5G) offers 52.2 mA/cm² above the band gap of 0.86 eV, of which a film 500 nm thick on a mirror, with no reflection at its front, absorbs 39.8 by direct transitions. With only the radiative loss of a perfect absorber with that gap, a film's efficiency would be 20.7%.", "The onsets share the error of HSE06's gap. In our tests on 27 semiconductors to which it gave under 1 eV, HSE06 missed the measured gap by 0.2 eV on average.", "The remaining notes are on the crystal's structure and ground state.", "In r²SCAN, a gap as narrow as this crystal's is often half the real one, or less."]}, "run_times": {"this_property": ["HSE06 single point with band energies (16 atoms, 30 k-points, bands at 5 k-points, spin-polarised): 78 s on 16 vCPUs (AMD EPYC).", "PBEsol+U single point, 2 runs (16 atoms, 8 k-points, spin-polarised): 13 to 16 s each on 4 vCPUs (AMD EPYC).", "PBEsol+U search for the lowest filling of the orbitals (16 atoms, 8 k-points, spin-polarised, light settings): 35 s on 4 vCPUs (AMD EPYC).", "HSE06 single point with band energies (16 atoms, 30 k-points, bands at 5 k-points, spin-polarised): 5.8 min on 16 vCPUs (AMD EPYC).", "r²SCAN single point with independent-particle optics, 2 runs (16 atoms, 120 k-points, spin-polarised): 1.7 min (1 k-point for the optics, 68 empty bands) and 11 min (113 empty bands) on 16 vCPUs (AMD EPYC).", "Together these used 5.5 vCPU-hours."]}}